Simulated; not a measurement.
{"material": "amorphous Ge₂₈Sn₈Te₆₄", "nominal_atomic_percent": {"Ge": 28.0, "Sn": 8.0, "Te": 64.0}, "how_its_cells_were_made": "A learned potential (a NEP) cooled 6 melts of about 100 atoms (starting temperature 1200 K) at 0.7 to 2.1 K/ps, under 0.3 GPa, and another, PET-MAD, annealed them. VASP, in r²SCAN+rVV10 without spin, then relaxed each glass's atoms and volume at 0 K. The melts were cooled under a load, which was chosen to bring six trial glasses near their measured densities. So fast a quench leaves more disorder than a real glass has, and the composition may really crystallise or unmix.", "cell": "Number 5 of 6. One cell's values scatter about the glass's.", "atoms_in_the_cell": {"Ge": 28, "Sn": 8, "Te": 64}, "structure": {"method": "A learned potential's quench, last relaxed in r²SCAN+rVV10 by our DFT code.", "cubic_cell_side_angstrom": 14.925, "positions_angstrom": {"Ge": [[4.87, 8.64, 3.74], [12.65, 0.93, 8.98], [3.93, 13.41, 10.94], [12.18, 11.67, 4.41], [14.12, 9.51, 7.09], [13.73, 6.52, 1.4], [0.28, 6.57, 12.67], [9.18, 6.46, 8.32], [8.26, 6.86, 3.77], [5.96, 6.89, 6.87], [10.94, 10.35, 9.45], [2.54, 11.62, 14.19], [9.63, 1.18, 1.68], [12.04, 8.24, 11.77], [6.96, 14.7, 4.23], [6.94, 11.69, 13.8], [5.57, 2.2, 1.3], [11.12, 12.01, 1.08], [8.26, 2.94, 10.63], [14.77, 12.5, 1.98], [1.39, 10.49, 4.31], [10.02, 12.68, 9.7], [5.54, 14.0, 7.77], [10.78, 2.48, 8.41], [2.06, 3.85, 1.16], [4.11, 10.14, 0.58], [2.21, 11.69, 8.16], [9.28, 14.47, 12.76]], "Sn": [[3.07, 1.59, 4.78], [2.16, 0.93, 13.25], [2.47, 7.83, 7.14], [3.75, 5.45, 14.57], [11.39, 4.35, 14.31], [7.81, 8.75, 0.37], [2.11, 1.0, 9.08], [14.1, 4.37, 7.01]], "Te": [[7.61, 13.05, 11.3], [2.97, 14.07, 6.88], [11.17, 6.13, 6.54], [6.38, 6.75, 1.92], [1.32, 13.39, 10.53], [5.97, 1.54, 5.82], [11.89, 13.6, 7.9], [5.58, 9.26, 13.37], [12.84, 13.95, 2.96], [7.36, 4.68, 7.24], [8.91, 12.96, 6.94], [4.75, 0.86, 10.35], [0.73, 9.04, 9.17], [7.66, 8.51, 5.73], [13.14, 10.47, 10.88], [7.77, 4.34, 4.46], [8.96, 13.85, 0.41], [9.54, 10.69, 13.97], [2.22, 12.74, 2.98], [0.84, 5.34, 3.06], [2.67, 5.94, 11.94], [9.56, 0.29, 4.16], [4.91, 7.78, 9.0], [13.41, 6.23, 10.79], [13.67, 10.2, 2.59], [10.38, 8.06, 2.6], [0.7, 2.82, 11.09], [14.89, 11.92, 6.36], [1.76, 5.15, 8.34], [4.09, 6.36, 5.12], [2.72, 8.47, 2.02], [4.19, 3.71, 2.91], [14.9, 7.7, 5.43], [8.73, 2.07, 13.04], [4.33, 13.43, 13.58], [3.47, 3.19, 7.41], [6.76, 5.36, 13.22], [11.98, 1.81, 0.82], [0.04, 3.14, 4.52], [1.09, 1.42, 0.97], [0.06, 9.05, 13.56], [6.34, 4.77, 10.55], [11.42, 5.29, 2.21], [5.02, 11.57, 9.51], [5.55, 14.62, 2.0], [9.7, 11.14, 3.19], [12.07, 8.19, 14.38], [11.48, 9.44, 7.03], [0.12, 12.74, 14.31], [8.02, 3.25, 1.4], [2.36, 10.06, 12.1], [3.64, 10.26, 5.91], [13.55, 0.92, 11.45], [4.6, 2.63, 13.78], [11.52, 13.4, 11.99], [14.61, 1.35, 7.31], [14.43, 4.72, 14.39], [8.62, 1.05, 8.87], [9.2, 6.65, 13.66], [10.35, 4.52, 10.04], [6.5, 12.41, 5.52], [10.99, 3.36, 5.99], [6.27, 11.02, 1.82], [9.65, 8.49, 10.77]]}}, "density": {"method": "The volume that VASP's r²SCAN+rVV10 gave after the learned potential's quench.", "known_error": "It was about 4% under the measured density in 32 chalcogenide glasses and films.", "g_per_cm3": 5.57}, "thermal_conductivity": {"method": "Calculated by the harmonic theory of Allen and Feldman, in r²SCAN+rVV10 without spin, by our plane-wave PAW DFT code. That relaxed the cell's atoms again at its volume, to 0.003 eV/Å, and found its force constants by perturbation theory, at 300 eV and Γ. They were interpolated to 4×4×4 wavevectors. The long-ranged forces of the Born charges are left out in this cell, where the filled and empty levels at that k-point, which may be a defect's, lie within 0.5 eV, and the levels there are smeared by 0.05 eV. A mode's diffusivity sums its couplings to the others by the heat flux, and we gave that sum's delta function a Gaussian's standard deviation of 0.29 meV, which is four spacings of the lower half of the modes. The modes have Bose–Einstein statistics, and the structure is frozen at every temperature. Anharmonicity, the long free paths of sound waves, any electrons' heat and a film's interfaces are left out.", "known_error": "It usually reads low, and it failed its check on changes. For about 35 chalcogenide glasses and films at room temperature, it gave a median of about 0.75 of the measured value, and 0.6 to 1.15 for eight in ten. Most bulk selenides read about 0.7, as did Ge₂Sb₂Te₅, the best-measured film, while one laboratory's films and two Te-rich glasses mostly read high. It followed the changes among bulk Ge–Ga–Se glasses, but among like tellurides it did worse than assuming none. Other temperatures are unchecked, and many such glasses soften or crystallise below 600 K.", "at_300_k_w_per_m_k": 0.143, "along_x_y_and_z_at_300_k_w_per_m_k": [0.148, 0.142, 0.137], "by_temperature_w_per_m_k": {"100 K": 0.135, "150 K": 0.139, "200 K": 0.141, "250 K": 0.142, "300 K": 0.143, "400 K": 0.143, "500 K": 0.143, "600 K": 0.143}}, "notes_on_the_results": {"remarks": ["2 of the 6 melts showed Bragg peaks at first, and ended amorphous only when cooled again, faster."]}, "run_times": ["r²SCAN+rVV10 relaxation, perturbation theory and Allen–Feldman sums in our DFT code (100 atoms): 2,656 s on 16 vCPUs (AMD EPYC)."]}